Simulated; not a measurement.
{"series": "dissociative adsorption, as the cover of the other sites changes (reaction: Si₃H₈(g) → SiH(SiH₃)₂* + H*; crystal: Si; face: (001)-2×1; at the two atoms of one dimer (bare Si and bare Si))", "what_changes": "the cover of the other sites", "about": "These values are gathered from the members' own records, and the series may have further members that aren't given here. A pair of members is compared in the methods that have both. The methods disagree on it if two put it in opposite orders, each by more than any stated margin, and it's otherwise too close to tell if one is within that margin. Signs are counted likewise. A percentage is null where the mean size is within the margin. Agreement between methods doesn't show that they're right.", "quantities": [{"quantity": "the barrier from the lowest earlier minimum on the surface to the saddle, in eV", "methods_and_checks": [{"for": ["H"], "about": "Plane-wave PAW DFT on slabs in the DFT code, with no zero-point terms. A learned potential proposed the structures, r²SCAN+rVV10 converged them, and any other method is a single point on those. This sort of step missed our check against measurements. Against 3 measured activation energies of hydrides' and HCl's sticking on Si(001) and Ge(001), with zero-point terms added and the lowest of our mechanisms for each, r²SCAN+rVV10 was off by 0.33 eV on average (98% of their mean size), and too low in each. On the same structures the error was 0.26 eV (77%) in HSE06-D3(BJ), 0.21 eV (62%) in rev-vdW-DF2, 0.19 eV (57%) in RPBE. An apparent activation energy of sticking is only a rough measure of the saddle's energy from the gas. RPBE has no dispersion term, so can put a state that dispersion binds, as it does a large adsorbed molecule, far too high. The methods' agreement is therefore also counted without it. A value “on a cluster” is a hybrid's on the slab, corrected to the named method on a cluster that is cut from it, and so isn't independent of that hybrid's."}, {"for": ["none"], "about": "Plane-wave PAW DFT on slabs in the DFT code, with no zero-point terms. A learned potential proposed the structures, r²SCAN+rVV10 converged them, and any other method is a single point on those. This sort of step missed our check against measurements. Against 3 measured activation energies of hydrides' and HCl's sticking on Si(001) and Ge(001), with zero-point terms added and the lowest of our mechanisms for each, r²SCAN+rVV10 was off by 0.33 eV on average (98% of their mean size), and too low in each. On the same structures the error was 0.26 eV (77%) in HSE06-D3(BJ), 0.21 eV (62%) in rev-vdW-DF2, 0.19 eV (57%) in RPBE. An apparent activation energy of sticking is only a rough measure of the saddle's energy from the gas. RPBE has no dispersion term, so can put a state that dispersion binds, as it does a large adsorbed molecule, far too high. The methods' agreement is therefore also counted without it."}], "members": [{"member": "H", "r²SCAN+rVV10": 0.25, "CCSD(T) on a cluster": 0.36, "HSE06-D3(BJ)": 0.31, "rev-vdW-DF2": 0.27, "RPBE": 0.17, "ωB97M-V on a cluster": 0.41}, {"member": "none", "note": "Its own record lists a doubt.", "r²SCAN+rVV10": 0.28, "HSE06-D3(BJ)": 0.35, "rev-vdW-DF2": 0.35, "RPBE": 0.07}], "agreement": {"margin": 0.03, "all methods but CCSD(T) on a cluster and RPBE and ωB97M-V on a cluster": {"on_each_member's_sign": {"agree": 2, "disagree": 0}, "on_each_pair's_order": {"agree": 0, "disagree": 0, "too_close_to_tell": 1}}, "all methods": {"on_each_member's_sign": {"agree": 2, "disagree": 0}, "on_each_pair's_order": {"agree": 0, "disagree": 1}}, "HSE06-D3(BJ) against r²SCAN+rVV10": {"on_each_member's_sign": {"agree": 2, "disagree": 0}, "on_each_pair's_order": {"agree": 0, "disagree": 0, "too_close_to_tell": 1}, "mean_difference": 0.065, "mean_absolute_difference_as_percent_of_the_mean_size": 24.5, "mean_absolute_difference_in_changes_between_members_as_percent_of_their_mean_size": 33.3}, "rev-vdW-DF2 against r²SCAN+rVV10": {"on_each_member's_sign": {"agree": 2, "disagree": 0}, "on_each_pair's_order": {"agree": 0, "disagree": 0, "too_close_to_tell": 1}, "mean_difference": 0.045, "mean_absolute_difference_as_percent_of_the_mean_size": 17.0, "mean_absolute_difference_in_changes_between_members_as_percent_of_their_mean_size": 166.7}, "RPBE against r²SCAN+rVV10": {"on_each_member's_sign": {"agree": 2, "disagree": 0}, "on_each_pair's_order": {"agree": 0, "disagree": 0, "too_close_to_tell": 1}, "mean_difference": -0.145, "mean_absolute_difference_as_percent_of_the_mean_size": 54.7, "mean_absolute_difference_in_changes_between_members_as_percent_of_their_mean_size": 433.3}}}, {"quantity": "the largest rise on the whole way from the reactants to the products, any desorption included, in eV", "methods_and_checks": [{"for": ["H"], "about": "Plane-wave PAW DFT on slabs in the DFT code, with no zero-point terms. A learned potential proposed the structures, r²SCAN+rVV10 converged them, and any other method is a single point on those. This sort of step missed our check against measurements. Against 3 measured activation energies of hydrides' and HCl's sticking on Si(001) and Ge(001), with zero-point terms added and the lowest of our mechanisms for each, r²SCAN+rVV10 was off by 0.33 eV on average (98% of their mean size), and too low in each. On the same structures the error was 0.26 eV (77%) in HSE06-D3(BJ), 0.21 eV (62%) in rev-vdW-DF2, 0.19 eV (57%) in RPBE. An apparent activation energy of sticking is only a rough measure of the saddle's energy from the gas. RPBE has no dispersion term, so can put a state that dispersion binds, as it does a large adsorbed molecule, far too high. The methods' agreement is therefore also counted without it. A value “on a cluster” is a hybrid's on the slab, corrected to the named method on a cluster that is cut from it, and so isn't independent of that hybrid's."}, {"for": ["none"], "about": "Plane-wave PAW DFT on slabs in the DFT code, with no zero-point terms. A learned potential proposed the structures, r²SCAN+rVV10 converged them, and any other method is a single point on those. This sort of step missed our check against measurements. Against 3 measured activation energies of hydrides' and HCl's sticking on Si(001) and Ge(001), with zero-point terms added and the lowest of our mechanisms for each, r²SCAN+rVV10 was off by 0.33 eV on average (98% of their mean size), and too low in each. On the same structures the error was 0.26 eV (77%) in HSE06-D3(BJ), 0.21 eV (62%) in rev-vdW-DF2, 0.19 eV (57%) in RPBE. An apparent activation energy of sticking is only a rough measure of the saddle's energy from the gas. RPBE has no dispersion term, so can put a state that dispersion binds, as it does a large adsorbed molecule, far too high. The methods' agreement is therefore also counted without it."}], "members": [{"member": "H", "r²SCAN+rVV10": 0.25, "CCSD(T) on a cluster": 0.36, "HSE06-D3(BJ)": 0.31, "rev-vdW-DF2": 0.27, "RPBE": 0.36, "ωB97M-V on a cluster": 0.41}, {"member": "none", "note": "Its own record lists a doubt.", "r²SCAN+rVV10": 0.28, "HSE06-D3(BJ)": 0.35, "rev-vdW-DF2": 0.35, "RPBE": 0.25}], "agreement": {"margin": 0.03, "all methods but CCSD(T) on a cluster and RPBE and ωB97M-V on a cluster": {"on_each_member's_sign": {"agree": 2, "disagree": 0}, "on_each_pair's_order": {"agree": 0, "disagree": 0, "too_close_to_tell": 1}}, "all methods": {"on_each_member's_sign": {"agree": 2, "disagree": 0}, "on_each_pair's_order": {"agree": 0, "disagree": 1}}, "HSE06-D3(BJ) against r²SCAN+rVV10": {"on_each_member's_sign": {"agree": 2, "disagree": 0}, "on_each_pair's_order": {"agree": 0, "disagree": 0, "too_close_to_tell": 1}, "mean_difference": 0.065, "mean_absolute_difference_as_percent_of_the_mean_size": 24.5, "mean_absolute_difference_in_changes_between_members_as_percent_of_their_mean_size": 33.3}, "rev-vdW-DF2 against r²SCAN+rVV10": {"on_each_member's_sign": {"agree": 2, "disagree": 0}, "on_each_pair's_order": {"agree": 0, "disagree": 0, "too_close_to_tell": 1}, "mean_difference": 0.045, "mean_absolute_difference_as_percent_of_the_mean_size": 17.0, "mean_absolute_difference_in_changes_between_members_as_percent_of_their_mean_size": 166.7}, "RPBE against r²SCAN+rVV10": {"on_each_member's_sign": {"agree": 2, "disagree": 0}, "on_each_pair's_order": {"agree": 0, "disagree": 0, "too_close_to_tell": 1}, "mean_difference": 0.04, "mean_absolute_difference_as_percent_of_the_mean_size": 26.4, "mean_absolute_difference_in_changes_between_members_as_percent_of_their_mean_size": 466.7}}}, {"quantity": "the saddle's energy from the gas, in eV", "methods_and_checks": [{"for": ["H"], "about": "Plane-wave PAW DFT on slabs in the DFT code, with no zero-point terms. A learned potential proposed the structures, r²SCAN+rVV10 converged them, and any other method is a single point on those. This sort of step missed our check against measurements. Against 3 measured activation energies of hydrides' and HCl's sticking on Si(001) and Ge(001), with zero-point terms added and the lowest of our mechanisms for each, r²SCAN+rVV10 was off by 0.33 eV on average (98% of their mean size), and too low in each. On the same structures the error was 0.26 eV (77%) in HSE06-D3(BJ), 0.21 eV (62%) in rev-vdW-DF2, 0.19 eV (57%) in RPBE. An apparent activation energy of sticking is only a rough measure of the saddle's energy from the gas. RPBE has no dispersion term, so can put a state that dispersion binds, as it does a large adsorbed molecule, far too high. The methods' agreement is therefore also counted without it. A value “on a cluster” is a hybrid's on the slab, corrected to the named method on a cluster that is cut from it, and so isn't independent of that hybrid's."}, {"for": ["none"], "about": "Plane-wave PAW DFT on slabs in the DFT code, with no zero-point terms. A learned potential proposed the structures, r²SCAN+rVV10 converged them, and any other method is a single point on those. This sort of step missed our check against measurements. Against 3 measured activation energies of hydrides' and HCl's sticking on Si(001) and Ge(001), with zero-point terms added and the lowest of our mechanisms for each, r²SCAN+rVV10 was off by 0.33 eV on average (98% of their mean size), and too low in each. On the same structures the error was 0.26 eV (77%) in HSE06-D3(BJ), 0.21 eV (62%) in rev-vdW-DF2, 0.19 eV (57%) in RPBE. An apparent activation energy of sticking is only a rough measure of the saddle's energy from the gas. RPBE has no dispersion term, so can put a state that dispersion binds, as it does a large adsorbed molecule, far too high. The methods' agreement is therefore also counted without it."}], "members": [{"member": "H", "r²SCAN+rVV10": -0.35, "CCSD(T) on a cluster": -0.28, "HSE06-D3(BJ)": -0.58, "rev-vdW-DF2": -0.31, "RPBE": 0.36, "ωB97M-V on a cluster": -0.36}, {"member": "none", "note": "Its own record lists a doubt.", "r²SCAN+rVV10": -0.5, "HSE06-D3(BJ)": -0.69, "rev-vdW-DF2": -0.43, "RPBE": 0.25}], "agreement": {"margin": 0.03, "all methods but CCSD(T) on a cluster and RPBE and ωB97M-V on a cluster": {"on_each_member's_sign": {"agree": 2, "disagree": 0}, "on_each_pair's_order": {"agree": 1, "disagree": 0}}, "all methods": {"on_each_member's_sign": {"agree": 0, "disagree": 2}, "on_each_pair's_order": {"agree": 1, "disagree": 0}}, "HSE06-D3(BJ) against r²SCAN+rVV10": {"on_each_member's_sign": {"agree": 2, "disagree": 0}, "on_each_pair's_order": {"agree": 1, "disagree": 0}, "mean_difference": -0.21, "mean_absolute_difference_as_percent_of_the_mean_size": 49.4, "mean_absolute_difference_in_changes_between_members_as_percent_of_their_mean_size": 26.7}, "rev-vdW-DF2 against r²SCAN+rVV10": {"on_each_member's_sign": {"agree": 2, "disagree": 0}, "on_each_pair's_order": {"agree": 1, "disagree": 0}, "mean_difference": 0.055, "mean_absolute_difference_as_percent_of_the_mean_size": 12.9, "mean_absolute_difference_in_changes_between_members_as_percent_of_their_mean_size": 20.0}, "RPBE against r²SCAN+rVV10": {"on_each_member's_sign": {"agree": 0, "disagree": 2}, "on_each_pair's_order": {"agree": 1, "disagree": 0}, "mean_difference": 0.73, "mean_absolute_difference_as_percent_of_the_mean_size": 171.8, "mean_absolute_difference_in_changes_between_members_as_percent_of_their_mean_size": 26.7}}}, {"quantity": "the adsorption energy, in eV", "methods_and_checks": [{"for": ["H"], "about": "Plane-wave PAW DFT on slabs in the DFT code, with no zero-point terms. A learned potential proposed the structures, r²SCAN+rVV10 converged them, and any other method is a single point on those. This sort of step missed our check against measurements. Against 3 measured activation energies of hydrides' and HCl's sticking on Si(001) and Ge(001), with zero-point terms added and the lowest of our mechanisms for each, r²SCAN+rVV10 was off by 0.33 eV on average (98% of their mean size), and too low in each. On the same structures the error was 0.26 eV (77%) in HSE06-D3(BJ), 0.21 eV (62%) in rev-vdW-DF2, 0.19 eV (57%) in RPBE. An apparent activation energy of sticking is only a rough measure of the saddle's energy from the gas. RPBE has no dispersion term, so can put a state that dispersion binds, as it does a large adsorbed molecule, far too high. The methods' agreement is therefore also counted without it. A value “on a cluster” is a hybrid's on the slab, corrected to the named method on a cluster that is cut from it, and so isn't independent of that hybrid's."}, {"for": ["none"], "about": "Plane-wave PAW DFT on slabs in the DFT code, with no zero-point terms. A learned potential proposed the structures, r²SCAN+rVV10 converged them, and any other method is a single point on those. This sort of step missed our check against measurements. Against 3 measured activation energies of hydrides' and HCl's sticking on Si(001) and Ge(001), with zero-point terms added and the lowest of our mechanisms for each, r²SCAN+rVV10 was off by 0.33 eV on average (98% of their mean size), and too low in each. On the same structures the error was 0.26 eV (77%) in HSE06-D3(BJ), 0.21 eV (62%) in rev-vdW-DF2, 0.19 eV (57%) in RPBE. An apparent activation energy of sticking is only a rough measure of the saddle's energy from the gas. RPBE has no dispersion term, so can put a state that dispersion binds, as it does a large adsorbed molecule, far too high. The methods' agreement is therefore also counted without it."}], "members": [{"member": "H", "r²SCAN+rVV10": -0.6, "CCSD(T) on a cluster": -0.64, "HSE06-D3(BJ)": -0.89, "rev-vdW-DF2": -0.58, "RPBE": 0.19, "ωB97M-V on a cluster": -0.77}, {"member": "none", "note": "Its own record lists a doubt.", "r²SCAN+rVV10": -0.78, "HSE06-D3(BJ)": -1.05, "rev-vdW-DF2": -0.78, "RPBE": 0.19}], "agreement": {"margin": 0.03, "all methods but CCSD(T) on a cluster and RPBE and ωB97M-V on a cluster": {"on_each_member's_sign": {"agree": 2, "disagree": 0}, "on_each_pair's_order": {"agree": 1, "disagree": 0}}, "all methods": {"on_each_member's_sign": {"agree": 0, "disagree": 2}, "on_each_pair's_order": {"agree": 0, "disagree": 0, "too_close_to_tell": 1}}, "HSE06-D3(BJ) against r²SCAN+rVV10": {"on_each_member's_sign": {"agree": 2, "disagree": 0}, "on_each_pair's_order": {"agree": 1, "disagree": 0}, "mean_difference": -0.28, "mean_absolute_difference_as_percent_of_the_mean_size": 40.6, "mean_absolute_difference_in_changes_between_members_as_percent_of_their_mean_size": 11.1}, "rev-vdW-DF2 against r²SCAN+rVV10": {"on_each_member's_sign": {"agree": 2, "disagree": 0}, "on_each_pair's_order": {"agree": 1, "disagree": 0}, "mean_difference": 0.01, "mean_absolute_difference_as_percent_of_the_mean_size": 1.4, "mean_absolute_difference_in_changes_between_members_as_percent_of_their_mean_size": 11.1}, "RPBE against r²SCAN+rVV10": {"on_each_member's_sign": {"agree": 0, "disagree": 2}, "on_each_pair's_order": {"agree": 0, "disagree": 0, "too_close_to_tell": 1}, "mean_difference": 0.88, "mean_absolute_difference_as_percent_of_the_mean_size": 127.5, "mean_absolute_difference_in_changes_between_members_as_percent_of_their_mean_size": 100.0}}}, {"quantity": "the reaction energy, in eV", "methods_and_checks": [{"for": ["H"], "about": "Plane-wave PAW DFT on slabs in the DFT code, with no zero-point terms. A learned potential proposed the structures, r²SCAN+rVV10 converged them, and any other method is a single point on those. This sort of step missed our check against measurements. Against 3 measured activation energies of hydrides' and HCl's sticking on Si(001) and Ge(001), with zero-point terms added and the lowest of our mechanisms for each, r²SCAN+rVV10 was off by 0.33 eV on average (98% of their mean size), and too low in each. On the same structures the error was 0.26 eV (77%) in HSE06-D3(BJ), 0.21 eV (62%) in rev-vdW-DF2, 0.19 eV (57%) in RPBE. An apparent activation energy of sticking is only a rough measure of the saddle's energy from the gas. RPBE has no dispersion term, so can put a state that dispersion binds, as it does a large adsorbed molecule, far too high. The methods' agreement is therefore also counted without it. A value “on a cluster” is a hybrid's on the slab, corrected to the named method on a cluster that is cut from it, and so isn't independent of that hybrid's."}, {"for": ["none"], "about": "Plane-wave PAW DFT on slabs in the DFT code, with no zero-point terms. A learned potential proposed the structures, r²SCAN+rVV10 converged them, and any other method is a single point on those. This sort of step missed our check against measurements. Against 3 measured activation energies of hydrides' and HCl's sticking on Si(001) and Ge(001), with zero-point terms added and the lowest of our mechanisms for each, r²SCAN+rVV10 was off by 0.33 eV on average (98% of their mean size), and too low in each. On the same structures the error was 0.26 eV (77%) in HSE06-D3(BJ), 0.21 eV (62%) in rev-vdW-DF2, 0.19 eV (57%) in RPBE. An apparent activation energy of sticking is only a rough measure of the saddle's energy from the gas. RPBE has no dispersion term, so can put a state that dispersion binds, as it does a large adsorbed molecule, far too high. The methods' agreement is therefore also counted without it."}], "members": [{"member": "H", "r²SCAN+rVV10": -2.69, "CCSD(T) on a cluster": -2.78, "HSE06-D3(BJ)": -2.91, "rev-vdW-DF2": -2.49, "RPBE": -1.7, "ωB97M-V on a cluster": -2.81}, {"member": "none", "note": "Its own record lists a doubt. In RPBE another of its products lies lower.", "r²SCAN+rVV10": -2.82, "HSE06-D3(BJ)": -3.09, "rev-vdW-DF2": -2.6, "RPBE": -1.56}], "agreement": {"margin": 0.03, "all methods but CCSD(T) on a cluster and RPBE and ωB97M-V on a cluster": {"on_each_member's_sign": {"agree": 2, "disagree": 0}, "on_each_pair's_order": {"agree": 1, "disagree": 0}}, "all methods": {"on_each_member's_sign": {"agree": 2, "disagree": 0}, "on_each_pair's_order": {"agree": 0, "disagree": 1}}, "HSE06-D3(BJ) against r²SCAN+rVV10": {"on_each_member's_sign": {"agree": 2, "disagree": 0}, "on_each_pair's_order": {"agree": 1, "disagree": 0}, "mean_difference": -0.245, "mean_absolute_difference_as_percent_of_the_mean_size": 8.9, "mean_absolute_difference_in_changes_between_members_as_percent_of_their_mean_size": 38.5}, "rev-vdW-DF2 against r²SCAN+rVV10": {"on_each_member's_sign": {"agree": 2, "disagree": 0}, "on_each_pair's_order": {"agree": 1, "disagree": 0}, "mean_difference": 0.21, "mean_absolute_difference_as_percent_of_the_mean_size": 7.6, "mean_absolute_difference_in_changes_between_members_as_percent_of_their_mean_size": 15.4}, "RPBE against r²SCAN+rVV10": {"on_each_member's_sign": {"agree": 2, "disagree": 0}, "on_each_pair's_order": {"agree": 0, "disagree": 1}, "mean_difference": 1.12, "mean_absolute_difference_as_percent_of_the_mean_size": 40.8, "mean_absolute_difference_in_changes_between_members_as_percent_of_their_mean_size": 207.7}}}]}